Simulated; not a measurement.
{"formula": "Sr3PtO6", "space_group": "R-3", "property": "Bader charges", "method": {"name": "r²SCAN, with Bader's analysis of the density", "program": "our DFT code", "known_error": "In our tests on over 100 crystals, our DFT code's and VASP's mean charges of an element differed by 0.01 e in the median, and by about 0.3 e at most, in perchlorates, where our DFT code's match a calculation with all the electrons."}, "notes": ["Sites are numbered by element in the order of the structure's list, and are given only where an element's atoms differ by 0.05 e or more.", "A Bader charge is not an oxidation state: in a salt it's usually smaller, and in an alloy it also counts how the atoms share the space.", "Our own script averages the atoms' charges, and gives any maximum of the density on a bond between two like atoms of a non-metal or metalloid to those atoms.", "Electrons between the atoms, as in an electride, count as an atom's unless the density has a maximum there.", "The values leave out spin–orbit coupling.", "The remaining notes are on the crystal's structure and ground state.", "Without a U, r²SCAN can turn an insulating oxide or halide with moments into a metal.", "The magnetic orders were compared without spin–orbit coupling, which is strong on Pt, and can change which is lowest.", "r²SCAN can give a metal moments that are too large, or that the real one lacks, and can choose the wrong order."], "caution": "The crystal's structure or ground state is in some doubt; see the notes after the results.", "values": {"mean_charges_e": {"Sr": 1.61, "Pt": 1.97, "O": -1.13}, "charges_of_unlike_sites_e": {"Pt1": 1.93, "Pt2": 2.01}, "mean_basin_volumes_Å3": {"Sr": 17.4, "Pt": 11.4, "O": 16.0}}, "structure": {"cell": {"a": 9.88, "c": 11.34}, "sites": [["Sr", "18f", 0.0409, 0.2696, 0.2014], ["Pt", "3a", 0, 0, 0], ["Pt", "3b", 0, 0, 0.5], ["O", "18f", 0.0266, 0.175, 0.9006], ["O", "18f", 0.0264, 0.1779, 0.405]], "relaxed_in": "r²SCAN", "starting_structure": "a calculated one from the Alexandria database"}, "ground_state": {"method": "r²SCAN", "program": "our DFT code", "energy_above_hull_meV_per_atom": 63, "magnetic_order": "ferromagnetic"}, "notes_on_the_results": {"notes": ["The remaining notes are on the crystal's structure and ground state.", "Spin–orbit coupling takes the ground state's density of states at the Fermi level from 0.61 to 0.30 per eV per atom. So large a change may come from a sharp peak, and is then unreliable.", "By the formula's charges, its Pt has four 5d electrons, and in an octahedron spin–orbit coupling usually leaves such an ion with no moment (J = 0). So the real crystal may well have no moments on Pt, and no order of them. In our tests K₂OsBr₆ and Ba₂YIrO₆ kept their moments even with the coupling, though both are really non-magnetic (Warzanowski et al., doi:10.1103/PhysRevB.108.125120, 2023; and Hammerath et al., arXiv:1707.06027, 2017)."]}, "run_times": {"this_property": ["Our DFT code, r²SCAN single point with Bader charges (20 atoms, 8×8×8 k-mesh, spin-polarised): 2.0 min on 16 vCPUs (AMD EPYC)."]}}